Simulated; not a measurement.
{"series": "Exchange of Et in MEt3 with HF, in the gas", "what_changes": "the central atom, M", "about": "These values are gathered from the members' own records, and the series may have further members that aren't given here. A pair of members is compared in the methods that have both. The methods disagree on it if two put it in opposite orders, each by more than any stated margin, and it's otherwise too close to tell if one is within that margin. Signs are counted likewise. A percentage is null where the mean size is within the margin. Agreement between methods doesn't show that they're right.", "quantities": [{"quantity": "the reaction's enthalpy at 298 K, in kJ/mol", "methods_and_checks": ["Single points, in Gaussian bases, on PBE0-D3(BJ) structures, with shared vibrational and spin–orbit terms. CCSD(T) is in a triple-zeta basis, with MP2's correction to quadruple zeta. A member may never have been made. The check that follows covers only the members that are marked as within it. On 30 measured exchange enthalpies (nearly all the mean, per ligand, of replacing all of a centre's halides, methyls or hydrides with HF or water), ωB97M-V is off by a mean of 5 kJ/mol (11%), and passes the marks that were set beforehand."], "members": [{"member": "BEt3", "note": "It's within the check.", "ωB97M-V": -147.2, "PBE0-D3(BJ)": -141.8, "r²SCAN-D4": -151.9, "ωB97M(2)": -147.7, "CCSD(T)": -145.6}, {"member": "AlEt3", "note": "It's within the check.", "ωB97M-V": -202.7, "PBE0-D3(BJ)": -195.6, "r²SCAN-D4": -208.4, "ωB97M(2)": -204.0, "CCSD(T)": -205.1}, {"member": "GaEt3", "note": "It's within the check.", "ωB97M-V": -128.1, "PBE0-D3(BJ)": -123.8, "r²SCAN-D4": -136.7, "ωB97M(2)": -129.8, "CCSD(T)": -122.7}, {"member": "InEt3", "ωB97M-V": -125.0, "PBE0-D3(BJ)": -121.4, "r²SCAN-D4": -138.3, "ωB97M(2)": -126.6, "CCSD(T)": -118.7}, {"member": "PEt3", "note": "It's within the check.", "ωB97M-V": -65.4, "PBE0-D3(BJ)": -54.2, "r²SCAN-D4": -66.7, "ωB97M(2)": -61.3, "CCSD(T)": -55.3}, {"member": "AsEt3", "note": "It's within the check.", "ωB97M-V": -55.5, "PBE0-D3(BJ)": -46.7, "r²SCAN-D4": -59.6, "ωB97M(2)": -51.6, "CCSD(T)": -39.9}, {"member": "SbEt3", "ωB97M-V": -83.1, "PBE0-D3(BJ)": -74.8, "r²SCAN-D4": -89.8, "ωB97M(2)": -79.9, "CCSD(T)": -69.4}], "agreement": {"margin": 4.0, "all methods": {"on_each_member's_sign": {"agree": 7, "disagree": 0}, "on_each_pair's_order": {"agree": 20, "disagree": 0, "too_close_to_tell": 1}}, "PBE0-D3(BJ) against ωB97M-V": {"on_each_member's_sign": {"agree": 7, "disagree": 0}, "on_each_pair's_order": {"agree": 20, "disagree": 0, "too_close_to_tell": 1}, "mean_difference": 6.96, "mean_absolute_difference_as_percent_of_the_mean_size": 6.0, "mean_absolute_difference_in_changes_between_members_as_percent_of_their_mean_size": 5.3}, "r²SCAN-D4 against ωB97M-V": {"on_each_member's_sign": {"agree": 7, "disagree": 0}, "on_each_pair's_order": {"agree": 20, "disagree": 0, "too_close_to_tell": 1}, "mean_difference": -6.34, "mean_absolute_difference_as_percent_of_the_mean_size": 5.5, "mean_absolute_difference_in_changes_between_members_as_percent_of_their_mean_size": 7.2}, "ωB97M(2) against ωB97M-V": {"on_each_member's_sign": {"agree": 7, "disagree": 0}, "on_each_pair's_order": {"agree": 20, "disagree": 0, "too_close_to_tell": 1}, "mean_difference": 0.871, "mean_absolute_difference_as_percent_of_the_mean_size": 2.0, "mean_absolute_difference_in_changes_between_members_as_percent_of_their_mean_size": 5.1}, "CCSD(T) against ωB97M-V": {"on_each_member's_sign": {"agree": 7, "disagree": 0}, "on_each_pair's_order": {"agree": 20, "disagree": 0, "too_close_to_tell": 1}, "mean_difference": 7.19, "mean_absolute_difference_as_percent_of_the_mean_size": 6.8, "mean_absolute_difference_in_changes_between_members_as_percent_of_their_mean_size": 12.7}}}, {"quantity": "the saddle point's enthalpy over the separate reactants at 298 K, in kJ/mol", "methods_and_checks": ["Single points, in Gaussian bases, on PBE0-D3(BJ) structures, with shared vibrational and spin–orbit terms. CCSD(T) is in a triple-zeta basis, with MP2's correction to quadruple zeta. A member may never have been made. The check that follows covers only the members that are marked as within it. A check on 9 measured activation energies (of β-hydride elimination from alkyls of B, Al and Ga, and of the decay of SiH4, Si2H6 and GeH4) missed its marks, as only 5 gave a saddle in PBE0. With ωB97M-V added for such saddles, 9 of the same cases give one, and ωB97M-V is off by a mean of 10 kJ/mol (6.3%), and most on Si2H6, whose saddle lies under its products. Its changes between like molecules are 83% off, and too few are clear for a verdict. Any complex of the two reactants isn't calculated here. Where a Lewis acid meets a base such as NH3 or H2O, the barrier from their complex can be higher by 100 kJ/mol or more."], "members": [{"member": "BEt3", "ωB97M-V": 73.1, "PBE0-D3(BJ)": 66.7, "r²SCAN-D4": 56.8, "ωB97M(2)": 77.2, "CCSD(T)": 80.6}, {"member": "AlEt3", "note": "The saddle lies below the separate reactants, which first bind to each other.", "ωB97M-V": -28.3, "PBE0-D3(BJ)": -31.6, "r²SCAN-D4": -40.6, "ωB97M(2)": -23.4, "CCSD(T)": -22.3}, {"member": "GaEt3", "ωB97M-V": 9.6, "PBE0-D3(BJ)": 4.4, "r²SCAN-D4": -9.0, "ωB97M(2)": 13.7, "CCSD(T)": 18.3}, {"member": "InEt3", "note": "The saddle lies below the separate reactants, which first bind to each other.", "ωB97M-V": -5.3, "PBE0-D3(BJ)": -9.8, "r²SCAN-D4": -25.1, "ωB97M(2)": -1.5, "CCSD(T)": 3.3}, {"member": "PEt3", "ωB97M-V": 240.5, "PBE0-D3(BJ)": 238.2, "r²SCAN-D4": 220.7, "ωB97M(2)": 248.3, "CCSD(T)": 257.8}, {"member": "AsEt3", "ωB97M-V": 194.5, "PBE0-D3(BJ)": 190.5, "r²SCAN-D4": 176.0, "ωB97M(2)": 203.9, "CCSD(T)": 214.7}, {"member": "SbEt3", "ωB97M-V": 124.7, "PBE0-D3(BJ)": 119.6, "r²SCAN-D4": 105.2, "ωB97M(2)": 132.7, "CCSD(T)": 141.4}], "agreement": {"margin": 4.0, "all methods": {"on_each_member's_sign": {"agree": 5, "disagree": 1, "too_close_to_tell": 1}, "on_each_pair's_order": {"agree": 21, "disagree": 0}}, "PBE0-D3(BJ) against ωB97M-V": {"on_each_member's_sign": {"agree": 7, "disagree": 0}, "on_each_pair's_order": {"agree": 21, "disagree": 0}, "mean_difference": -4.4, "mean_absolute_difference_as_percent_of_the_mean_size": 4.6, "mean_absolute_difference_in_changes_between_members_as_percent_of_their_mean_size": 1.3}, "r²SCAN-D4 against ωB97M-V": {"on_each_member's_sign": {"agree": 6, "disagree": 1}, "on_each_pair's_order": {"agree": 21, "disagree": 0}, "mean_difference": -17.8, "mean_absolute_difference_as_percent_of_the_mean_size": 18.5, "mean_absolute_difference_in_changes_between_members_as_percent_of_their_mean_size": 2.3}, "ωB97M(2) against ωB97M-V": {"on_each_member's_sign": {"agree": 6, "disagree": 0, "too_close_to_tell": 1}, "on_each_pair's_order": {"agree": 21, "disagree": 0}, "mean_difference": 6.01, "mean_absolute_difference_as_percent_of_the_mean_size": 6.2, "mean_absolute_difference_in_changes_between_members_as_percent_of_their_mean_size": 2.1}, "CCSD(T) against ωB97M-V": {"on_each_member's_sign": {"agree": 6, "disagree": 0, "too_close_to_tell": 1}, "on_each_pair's_order": {"agree": 21, "disagree": 0}, "mean_difference": 12.1, "mean_absolute_difference_as_percent_of_the_mean_size": 12.6, "mean_absolute_difference_in_changes_between_members_as_percent_of_their_mean_size": 5.3}}}]}